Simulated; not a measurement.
{"formula": "WNi2Rh2", "space_group": "C2/m", "property": "orbital make-up of the electronic states", "method": {"name": "r²SCAN, with Löwdin's projections of the states", "program": "our DFT code", "known_error": "In our tests on 61 crystals, our DFT code and VASP agreed within 0.05 eV on a centre and 1 point on a share nine times in ten, but another choice of orbitals often changes a share by 10 to 60% of itself, and typically moves a centre by 0.1 eV, or by 0.3 for an early metal's d and 0.7 for a metal's p."}, "notes": ["Our DFT code projects the states on free atoms' orbitals, made orthogonal by Löwdin's method, and our own script averages over energy, so counts and shares are approximate.", "A shell's centre is the mean energy of the middle 80% of its filled states, over all its element's atoms, and its marks are the means around their 10% and 90% points. Its count includes its share of the bonds, so a formally empty shell has one too.", "Energies are from the Fermi level, and states are counted down to −12 eV, or −17 for W 5d. A shell may have gaps between its marks, so its centre is a mean and needn't be a level. Weight in a distant band can pull a mark far out, and the centre too.", "Densities of states are of both spins, and are converged to about 5%, except beside narrow peaks and in dips. Those at the Fermi level are averaged over about 0.1 eV, so beside a steep edge they take in its tail.", "The rest of the states lies in shells that aren't named, such as most elements' outer s, or in no orbital, as between the atoms. Most metals' empty p shells aren't projected on, so their neighbours' counts and shares take in part of that weight.", "These states are calculated without spin–orbit coupling, which would split W 5d."], "caution": "The crystal's structure or ground state is in some doubt; see the notes after the results.", "structure": {"cell": {"a": 8.327, "b": 3.677, "c": 5.848, "beta": 134.12}, "sites": [["W", "2a", 0, 0, 0], ["Ni", "4i", 0.2029, 0, 0.8118], ["Rh", "4i", 0.4046, 0, 0.6052]], "relaxed_in": "r²SCAN", "starting_structure": "a calculated one from the Alexandria database"}, "values": {"filled_shells": {"W 5d": {"electrons_per_atom": 4.9, "centre_eV": -3.36, "lower_mark_eV": -5.6, "upper_mark_eV": -0.7}, "Ni 3d": {"electrons_per_atom": 8.8, "centre_eV": -2.05, "lower_mark_eV": -4.1, "upper_mark_eV": -0.6}, "Rh 4d": {"electrons_per_atom": 8.2, "centre_eV": -3.24, "lower_mark_eV": -5.4, "upper_mark_eV": -0.8}}, "states_at_the_fermi_level_per_eV_per_atom": 1.15, "mean_states_per_eV_per_atom_in_ranges_from_the_fermi_level": {"−1.5 to 0 eV": 1.45, "−0.3 to 0 eV": 1.2, "0 to 0.3 eV": 0.98, "0 to 1.5 eV": 0.61}, "shares_at_the_fermi_level_percent": {"Ni 3d": 43, "Rh 4d": 34, "W 5d": 14, "the rest": 9}, "states_at_the_fermi_level_per_eV_per_atom_of_its_element": {"W 5d": 0.8, "Ni 3d": 1.25, "Rh 4d": 0.97}}, "ground_state": {"method": "r²SCAN", "program": "our DFT code", "energy_above_hull_meV_per_atom": 93, "magnetic_order": "ferromagnetic"}, "notes_on_the_results": {"notes": ["Within 1.5 eV of the Fermi level the density of states, per eV and atom and averaged over about 0.1 eV, is highest (1.96) at −1.45 eV. Within 1.5 eV of the Fermi level it is lowest (0.31) at +1.05 eV.", "The remaining notes are on the crystal's structure and ground state.", "DFT often gives a metal weak moments that the real one lacks, so this one's may not be real."]}, "run_times": {"this_property": ["Our DFT code, r²SCAN single point with density of states (5 atoms, 11×11×11 k-mesh, 21×21×21 k-mesh for the density of states, spin-polarised): 1.9 min on 16 vCPUs (Intel Xeon)."]}}